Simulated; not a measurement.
{"formula": "K3Ce2YO6", "space_group": "C2/m", "property": "relaxed structure and formation energy", "method": {"name": "r²SCAN+U (U = 1 eV on Ce)", "program": "dft", "known_error": "On oxides and halides of Ce and uranium in our tests, it missed measured formation enthalpies by 0.04 eV per atom on average."}, "notes": ["A learned potential took the relaxation's first steps, and DFT finished it. No distortion of lower symmetry was looked for, except any that an order of spins or orbitals brings, so the crystal may be unstable against one.", "The hull is built from a list of measured and predicted phases of these elements, in the same method. Most of those were relaxed by a learned potential and then loosely by DFT, which in a few left the potential's cell as it was.", "The energies of the metals with a U, and of O₂, F₂ and Cl₂, each have a shift that is fitted to measured formation enthalpies.", "A label such as K1 counts that element's sites, in the structure's order.", "The formation energy is relative to bcc K, Ce's fitted energy, hcp Y (ferromagnetic in r²SCAN, unlike the real metal; the moments lower that metal by about 40 meV per Y atom) and O₂'s fitted energy.", "Our list of phases has no other structure of this formula, so none was compared.", "The electrons with a U may settle in several states, and this is the lowest that a search found in this cell. The moment on Ce is the spin alone, without the orbital moment, which opposes the spin and is usually larger.", "In our tests on UO₂, CeO₂ and CeF₃, the gap in r²SCAN+U was about 1 to 3 eV too narrow (against the measured gaps in Chen and Kaltsoyannis, J. Phys. Chem. C 126, 11426, 2022; Lukens et al., Chemical Science, 2023; and Itoh et al., Journal of Luminescence, 2009).", "r²SCAN+U can choose the wrong magnetic order, or give one to a crystal that really has none."], "values": {"formation_energy_eV_per_atom": -3.009, "energy_above_hull_meV_per_atom": 6, "band_gap_eV": 1.35, "gap_is_direct": true, "least_direct_gap_eV": 1.35, "density_g_per_cm3": 4.65, "volume_Å3_per_atom": 17.34, "magnetic_order": "antiferromagnetic", "kind_of_order_is_decided_in_this_method": true, "net_moment_μB_per_formula_unit": 0.0, "dimensions_of_bonding": 3, "is_polar": false, "nearest_neighbours_Å": {"Y–O": 2.32, "Ce–O": 2.42, "K–O": 2.79}, "neighbours": {"K1": "6 O (4 at 2.80 and 2 at 2.88 Å) [KO₆ octahedron, angles 76 to 104°]", "K2": "6 O (2 at 2.79, 2 at 2.80 and 2 at 2.90 Å) [KO₆ octahedron, angles 77 to 102°]", "Ce": "6 O at 2.42 Å [CeO₆ octahedron, angles 79 to 98°]", "Y": "6 O at 2.32 Å [YO₆ octahedron, angles 84 to 96°]", "O1": "1 Y at 2.32 Å, 2 Ce at 2.42 Å and 3 K (2 at 2.79 and 1 at 2.88 Å)", "O2": "1 Y at 2.32 Å, 2 Ce at 2.42 Å and 3 K (2 at 2.80 and 1 at 2.90 Å)"}, "shortest_distances_of_other_pairs_Å": {"K–K": 3.55, "Ce–Y": 3.59, "Ce–Ce": 3.59, "K–Y": 3.72, "K–Ce": 3.73}, "lowest_mixture_of_other_formulas": [{"formula": "KCeO2", "space_group": "R-3m", "share_of_atoms": 0.667, "formation_energy_eV_per_atom": -2.978, "structure_is_by_analogy": true}, {"formula": "KYO2", "space_group": "R-3m", "share_of_atoms": 0.333, "formation_energy_eV_per_atom": -3.089, "structure_is_from": "the Materials Project"}], "energy_above_that_mixture_meV_per_atom": 6}, "structure": {"cell": {"a": 6.222, "b": 10.776, "c": 6.545, "beta": 108.47}, "sites": [["K", "2a", 0, 0, 0], ["K", "4g", 0, 0.3354, 0], ["Ce", "4h", 0, 0.1668, 0.5], ["Y", "2d", 0, 0.5, 0.5], ["O", "4i", 0.2419, 0, 0.6898], ["O", "8j", 0.2241, 0.3393, 0.6902]], "relaxed_in": "r²SCAN+U (U = 1 eV on Ce)", "before_relaxation": {"source": "a calculated one from the Alexandria database", "space_group": "C2/m", "cell": {"a": 6.23, "b": 10.791, "c": 6.615, "beta": 108.3}, "sites": [["K", "2a", 0, 0, 0], ["K", "4g", 0, 0.3345, 0], ["Ce", "4h", 0, 0.1667, 0.5], ["Y", "2d", 0, 0.5, 0.5], ["O", "4i", 0.2375, 0, 0.6883], ["O", "8j", 0.2255, 0.3373, 0.6884]]}}, "notes_on_the_results": {"notes": ["The lowest orders that were compared lie within 1 meV per magnetic atom of each other, so in this method the crystal would order only below about 10 K, if at all, unless other pairs of spins couple more strongly.", "Through its 6 O, Ce shares edges with 3 Ce and 3 Y. Through its 6 O, Y shares edges with 6 Ce. That count leaves out K.", "Occupations of the f shells' natural orbitals, out of 1 for each spin, with U = 1 eV on Ce: Ce, majority 0.98, 0.05, 0.03 × 2, 0.01 × 3 and minority 0.04, 0.02 × 2, 0.01 × 3, 0.00.", "The band gap is direct, at the zone-boundary point k = (0, 1, 0). The valence bands are as high at Γ, to within 0.01 eV. Here k is in the reciprocal axes of the conventional cell."]}, "run_times": {"relaxation_and_ground_state": ["The learned potential PET-MAD, first guess at the structure, which DFT may not use (12 atoms): 8 s on 4 vCPUs (Intel Xeon).", "r²SCAN+U single point, 17 runs: from 8 s (12 atoms, 30 k-points, light settings) to 1.7 min (24 atoms, 16 k-points, spin-polarised, light settings) on 4 vCPUs (Intel Xeon), summing to 15 min.", "r²SCAN+U single point, 6 runs (spin-polarised): from 26 s (24 atoms, 18 k-points, light settings) to 1.8 min (12 atoms, 192 k-points) on 16 vCPUs (Intel Xeon), summing to 4.3 min.", "r²SCAN+U search for the lowest filling of the orbitals, 2 runs (12 atoms, 18 k-points, spin-polarised, light settings): 19 to 21 s each on 4 vCPUs (Intel Xeon).", "r²SCAN+U relaxation (12 atoms, 45 k-points, spin-polarised, 5 steps): 36 s on 16 vCPUs (AMD EPYC).", "r²SCAN+U single point with band energies, 2 runs (12 atoms, 192 k-points, spin-polarised): 80 s (bands at 18 k-points) and 1.9 min (bands at 84 k-points) on 16 vCPUs (Intel Xeon).", "Together these used 3.2 vCPU-hours."]}}